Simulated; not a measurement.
{"step": "Ti(N(CH3)2)2Cl2* → Ti(CH3NCH2)(N(CH3)2)Cl2* + H*", "covered_by": "Al*, 24 in the cell, or 17.1 a nm²", "face": "Al₃Ti(110)", "about": "Part of a network of reactions for the thermal atomic layer deposition of Al3Ti on itself. The slab was cut from the crystal at rev-vdW-DF2's lattice (a = 3.833, c = 8.610 Å), and is 8.1 Å thick, with its lowest 57% of atoms held and Al outermost. In rev-vdW-DF2 it had the lowest surface energy of 23 endings of 9 low-index faces that aren't polar, each in its smallest cell, at chemical potentials midway between those of the film's equilibria with its two neighbouring solids. In rev-vdW-DF2's tests of this slab with Cl, CO and an adatom, a finer k-mesh than the energies' moved an energy of adsorption by up to 0.03 eV (1.9%), a wider cell (where the site was the same) by 0.007 eV (0.5%), and more held layers by 0.07 eV (4.5%), where the percentages are of those energies' mean size.", "method": "Plane-wave PAW DFT in our DFT code. rev-vdW-DF2 made the structures and vibrations, from starts that learned potentials proposed, and r²SCAN+rVV10, optB88-vdW and RPBE are single points on those structures. optB88-vdW is close kin to rev-vdW-DF2, so their agreement shows little. RPBE has no dispersion, so it binds large fragments too weakly, to the slab and to each other. A star marks what is adsorbed. Energies are electronic, with no zero-point energy unless they say so. PET-MAD ran with D3 dispersion. The slab is Al66Ti18, with its lowest 48 atoms held, in a cell of 1.40 nm² by 30 Å, with a dipole correction. Its k-mesh is 2×2 shifted for structures and 3×3 shifted for energies, which are extrapolated from a Gaussian smearing of 0.2 eV. Each energy had a search for lower electronic states. rev-vdW-DF2's also tested for a magnet, and the other methods have spin only where it found one. In a bond or a structure the slab's atoms are marked (s) and the layer's (l), and z is from the slab's highest atom under the layer alone. Atoms count as bonded within 1.22 times the sum of their covalent radii plus 0.1 Å, and hollows of different stacking aren't told apart. Wavenumbers are with the slab held still, so by the reduced mass the stretch of a bond to one of its atoms is too low, by up to about half where that atom is much the lighter. The layer is held still too, so the stretch of a heavy atom's bond to one of its light atoms can be several times too low. The layer serves as the surface. Its atoms stay near their places in the lowest arrangement found in which all touch the slab, and none of the slab's moves by over about 1.8 Å. Each energy is taken against that layer alone. Whatever the equation names is added to the whole layer. Whether such a layer would form, or last at a process's temperature, isn't tested here. Each reactant and product is at its lowest found, in a cell of its own with the whole layer. But Ti(N(CH3)2)2Cl2* was sought by landing the free molecule, so a lower form may lie behind a barrier. A path may pass through such a form, and the values still count from the given one.", "the_layer_alone_in_rev-vdW-DF2": {"copies_by_their_bonds": {"Al to 1 Al": 12, "Al to 5 Al": 6, "Al to 4 Al and 1 Ti": 6}, "contacts_of_bonding_length_between_copies": {"Al–Al": 72}}, "search": "The learned potential PET-MAD began 18 scans and 40 guesses with the bonds half made, and refined the lowest. DFT tried 2 of its lowest paths, and a lower one may exist. Moves between sites are taken to be faster than the step.", "known_errors": ["Against 15 barriers of small molecules on Ru, Rh, Ir and NiAl, derived from measurements (three are those of functionals that match molecular beams, one of them RPBE), the mean absolute error was 0.41 eV (46% of the mean size) in rev-vdW-DF2, 0.50 (55%) in r²SCAN+rVV10, 0.35 (39%) in optB88-vdW and 0.16 (18%) in RPBE. On average rev-vdW-DF2 put the 7 from the gas 0.56 eV (77%) too low, the 5 splittings on the surface 0.29 eV (31%) too low and the 3 recombinations 0.28 eV (22%) too high. In rev-vdW-DF2, 29 differences between them of over 0.2 eV (0.87 on average) were 58% off, and 86% had the right sign. So rev-vdW-DF2 missed our pass mark (0.2 eV and 25%, with differences under 50% off and 85% right in sign). RPBE met it. Trends between faces are barely tested. No measured case had a halogen, a precursor or a large ligand, or was on Mo or a silicide.", "In all 26 whole reactions that were checked against tabulated enthalpies (of metal halides, carbonyls and RuO₄), all four methods put the way from the gaseous precursor to the film too far uphill, by a mean 1.6 to 1.9 eV a molecule (47% to 57% of the mean size). Their spread doesn't show this error, and how it's shared among the steps is unknown.", "That check is of clean faces. Among spectators only two values were checked, water's binding among O on Ru and CO's barrier to burning among O on Rh (with 0.44 of a layer, against the measured 0.5), and the mean absolute error was 0.18 eV (20% of the mean size) in rev-vdW-DF2, 0.33 (37%) in r²SCAN+rVV10, 0.18 (21%) in optB88-vdW and 0.27 (30%) in RPBE. These are too few for a pass.", "A lower arrangement may exist. A fragment that is no step's reactant has seldom had such a start.", "Of 161 random states and tops on covered faces, a search twice as long from another seed found one lower by over 0.1 eV for 29 (18%), by 1.12 eV at most, and only a higher one for 25. It found one for 1 of the 2 that had none.", "In 14 random cases with no spin in the narrower cells, VASP's r²SCAN+rVV10 gave the saddles' heights over their two ends within 0.008 eV of this program's on average (1.0% of their mean size), and 0.04 eV at worst."], "outcome": "The top is a saddle that was converged on DFT's forces, with a negative curvature along its mode. DFT relaxations from its two sides gave the structures before and after it. Those could stop at 0.05 eV/Å, so either may be a shelf and no true minimum.", "top_above_the_reactants_eV": {"covered": {"rev-vdW-DF2": 1.23, "r²SCAN+rVV10": 1.17, "optB88-vdW": 1.27, "RPBE": 1.07, "range": "0.20 eV, 17% of their mean size (0.10 eV without RPBE)"}, "clean": {"rev-vdW-DF2": 1.61, "r²SCAN+rVV10": 1.68, "optB88-vdW": 1.67, "RPBE": 1.71}}, "top_above_the_free_molecule_eV": {"covered": {"rev-vdW-DF2": 0.41, "r²SCAN+rVV10": 0.39, "optB88-vdW": 0.31, "RPBE": 1.74, "range": "1.43 eV, 201% of their mean size (0.10 eV without RPBE)", "signs": "agree"}, "clean": {"rev-vdW-DF2": -0.57, "r²SCAN+rVV10": -0.63, "optB88-vdW": -0.56, "RPBE": 1.54}}, "rise_of_the_top_from_the_clean_face_eV": {"rev-vdW-DF2": 0.98, "r²SCAN+rVV10": 1.01, "optB88-vdW": 0.87, "RPBE": 0.2, "range": "0.81 eV, 106% of their mean size (0.14 eV without RPBE)", "signs": "agree"}, "rates": {"about": "By transition-state theory, at kT/h over the highest in free energy of the top and the two sides, with no tunnelling, diffusion or count of equivalent paths. Where two fragments meet, a constant is per site, and is to be multiplied by both coverages. The adsorbate's atoms vibrate harmonically on a rigid slab, with imaginary modes and those under 50 cm⁻¹ raised to that, which understates the entropy of what is loosely bound. They leave out the layer's own vibrations and the entropy of its arrangements. The products apart have no energy here, so no rise to them is counted.", "°C": [200, 300, 400], "forward": {"rev-vdW-DF2_zero_point_change_to_the_top_eV": -0.18, "rev-vdW-DF2_prefactor_over_the_top_at_300_°C_per_s": "3.3e+12", "log10_rate_constant_per_s": {"rev-vdW-DF2": [1.3, 3.3, 4.7], "r²SCAN+rVV10": [1.9, 3.8, 5.1], "optB88-vdW": [0.8, 2.9, 4.3], "RPBE": [3.0, 4.7, 5.9], "range": [2.2, 1.8, 1.6], "range_without_RPBE": [1.1, 0.9, 0.8]}}, "from_the_gas": {"about": "Of an ideal gas that is trapped at every collision, and then either leaves or takes this step, on 15 sites a nm².", "collisions_per_site_and_s_at_10_Pa": [5600.0, 5100.0, 4700.0], "log10_chance_per_collision": {"rev-vdW-DF2": [-9.1, -8.4, -7.9], "r²SCAN+rVV10": [-8.8, -8.2, -7.7], "optB88-vdW": [-8.0, -7.5, -7.2], "RPBE": [-23.3, -20.2, -17.9], "range": [15.3, 12.7, 10.7], "range_without_RPBE": [1.1, 0.9, 0.7]}}}, "in_rev-vdW-DF2": {"apart": {"Ti(N(CH3)2)2Cl2*": "Ti to 2 Al; N to 1 Al; Cl to 1 Al", "H*": "H to 2 Al"}, "along_the_path": {"before": {"eV_against_the_top_on_the_structures_mesh": -1.24, "parting_C2–H5_Å": 1.11, "bonded": "Ti to 2 Al; N to 1 Al; Cl to 1 Al"}, "top": {"eV_against_the_top_on_the_structures_mesh": 0.0, "parting_C2–H5_Å": 1.59, "bonded": "H to 1 Al; N to 1 Al; Cl to 1 Al"}, "after": {"eV_against_the_top_on_the_structures_mesh": -0.65, "parting_C2–H5_Å": 2.84, "bonded": "H to 1 Al; N to 1 Al; Cl to 1 Al"}}, "at_the_top": {"bonds_to_the_slab_Å": {"H5–Al(l)": [1.76], "N6–Al(l)": [2.02], "Cl20–Al(l)": [2.64]}, "own_bonds_Å": {"Ti1–C2": 2.28, "Ti1–N6": 2.04, "C2–N6": 1.42, "N6–C7": 1.48, "Ti1–N15": 1.88, "C11–N15": 1.45, "N15–C16": 1.46, "Ti1–Cl20": 2.36, "Ti1–Cl21": 2.25}, "bader_charge_e": -1.15, "bader_charges_e": {"Ti1": 1.81, "C2": 0.09, "N6": -1.33, "C7": 0.27, "C11": 0.36, "N15": -1.1, "C16": 0.32, "Cl20": -0.72, "Cl21": -0.64}, "work_function_eV": {"the_layer_alone": 4.32, "with_it": 3.44}, "wavenumbers_cm-1": "944i 16 37 44 50 65 75 87 91 101 131 143 163 181 190 215 237 256 267 295 302 343 388 405 437 499 567 601 844 885 927 945 1013 1041 1052 1082 1100 1102 1142 1148 1195 1244 1380 1390 1407 1411 1415 1421 1432 1435 1441 1459 2877 2885 2889 2916 2935 2944 2977 3011 3013 3015 3129", "structure_Å": "Ti1 0.00 0.00 6.26; C2 -2.14 0.40 5.57; H3 -2.67 0.85 6.41; H4 -2.27 -0.67 5.37; H5 -3.25 0.73 4.49; N6 -1.08 1.09 4.92; C7 -1.04 2.51 5.33; H8 -1.99 3.01 5.08; H9 -0.88 2.61 6.43; H10 -0.21 3.02 4.83; C11 -0.90 1.26 8.94; H12 -1.71 1.74 8.37; H13 -0.27 2.06 9.39; H14 -1.35 0.70 9.78; N15 -0.11 0.39 8.10; C16 0.95 -0.30 8.82; H17 1.55 -0.92 8.14; H18 0.54 -0.97 9.60; H19 1.63 0.42 9.30; Cl20 1.97 1.06 5.52; Cl21 0.17 -2.22 5.93; Al(l) -3.73 0.94 2.81; Al(l) -0.89 0.92 2.91; Al(l) 1.84 0.93 2.89"}}, "notes": ["The two faces' tops are bound in unlike ways, so their difference includes a change of path.", "In RPBE the reactant lies above the free molecule at this structure, so barriers and rates from that state mean little there."], "run_times": ["a search for a fragment's layers with the learned potential PET-MAD (114 atoms): 1,811 s on 16 vCPUs (AMD EPYC).", "anneals by molecular dynamics, and relaxations with a learned potential, and not DFT (108 atoms): 63 s on one shared H100.", "relaxations with a learned potential, and not DFT (108 atoms): 2 s on one shared H100.", "rev-vdW-DF2 relaxation of a slab in our DFT code, 3 runs (108 atoms): 74 to 128 s each on 16 vCPUs (AMD EPYC).", "rev-vdW-DF2 single point on a slab in our DFT code, with a search for lower electronic states, 4 runs (108 to 129 atoms): 25 to 394 s each on 16 vCPUs (AMD EPYC, Intel Xeon).", "a search for a fragment's poses with the learned potential PET-MAD (129 atoms): 1,129 s on 16 vCPUs (AMD EPYC).", "a search for a step's saddles with the learned potential PET-MAD (129 atoms): 1,161 s on 16 vCPUs (AMD EPYC).", "rev-vdW-DF2 search for a saddle and its ends in our DFT code, with the learned potential PET-MAD choosing the steps (129 atoms): 1,141 s on 16 vCPUs (AMD EPYC).", "r²SCAN+rVV10 single point on a slab in our DFT code, with a search for lower electronic states, 2 runs (108 to 129 atoms): 122 to 274 s each on 16 vCPUs (AMD EPYC, Intel Xeon).", "optB88-vdW single point on a slab in our DFT code, with a search for lower electronic states, 2 runs (108 to 129 atoms): 81 to 102 s each on 16 vCPUs (Intel Xeon).", "RPBE single point on a slab in our DFT code, with a search for lower electronic states, 2 runs (108 to 129 atoms): 32 to 51 s each on 16 vCPUs (AMD EPYC, Intel Xeon).", "rev-vdW-DF2 force constants of an adsorbate by finite differences in our DFT code, 4 runs (129 atoms): 791 to 1,915 s each on 16 vCPUs (Intel Xeon)."]}